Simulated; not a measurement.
{"formula": "Y2Rh5InSi2", "space_group": "P4/mbm", "property": "plasma frequency and Fermi velocity", "method": {"name": "r²SCAN", "program": "The DFT code and BoltzTraP2 26.3.1", "known_error": "In our tests on 28 metals, its plasma frequencies missed the measured ones by 13% in the median and were mostly too high, most of all in the magnets Fe and FeSn, at 1.7 and 2.6 times the measured."}, "notes": ["BoltzTraP2 interpolated the bands from 78 irreducible k-points. The sums over the Fermi surface are at 300 K, without spin–orbit coupling. The plasma frequency is Drude's, unscreened. All electrons are taken to have one mean free path λ, which isn't calculated. Correlations that make electrons heavier are left out."], "values": {"plasma_frequency_eV": 3.35, "rms_fermi_velocity_1e5_m_per_s": 5.1, "resistivity_times_mean_free_path_1e-16_ohm_m2": 23.6, "lowest_plasma_frequency_eV": 1.82, "highest_plasma_frequency_eV": 5.21, "resistivity_times_mean_free_path_along_best_axis_1e-16_ohm_m2": 10.4, "resistivity_times_mean_free_path_along_worst_axis_1e-16_ohm_m2": 64.4}, "structure": {"cell": {"a": 9.775, "c": 3.486}, "sites": [["Y", "4g", 0.1758, 0.6758, 0], ["Rh", "2c", 0, 0.5, 0.5], ["Rh", "8j", 0.0698, 0.2188, 0.5], ["In", "2a", 0, 0, 0], ["Si", "4g", 0.3781, 0.8781, 0]], "relaxed_in": "r²SCAN", "starting_structure": "a calculated one from the Alexandria database"}, "ground_state": {"method": "r²SCAN", "program": "dft", "energy_above_hull_meV_per_atom": 0, "magnetic_order": "none"}, "notes_on_the_results": {"notes": ["The plasma frequency is 1.82 eV in the ab plane and 5.21 along c, with a root mean square of 3.35. On their own k-mesh, these sums have 0.28 states per eV and atom at the Fermi level.", "The resistivity times λ is 64.4 × 10⁻¹⁶ Ω m² in the ab plane and 10.4 along c, with a harmonic mean of 23.6."]}, "run_times": {"this_property": ["r²SCAN single point with band energies, 3 runs (20 atoms, 126 k-points): from 19 s (bands at 36 k-points) to 92 s (bands at 320 k-points) on 16 vCPUs (Intel Xeon), summing to 2.2 min.", "BoltzTraP2, band interpolation and Boltzmann transport, 2 runs (20 atoms): 3 s (12 bands, 36 irreducible k-points) and 4 s (13 bands, 78 irreducible k-points) on 4 vCPUs (AMD EPYC).", "Together these used 36 vCPU-minutes."]}}